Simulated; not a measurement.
{"what": "The least recoil energy that knocks GaCl off a surface, as in sputtering and in the ion step of plasma atomic layer etching", "surface": "bare GaAs(110), then modified (added Cl: 2 in the cell, or 1.5 per nm²)", "kick": "It's given to the group GaCl, led by its Ga, along the outward normal. All its atoms get the same velocity, whereas a real collision usually hits one. Of a recoil of the Ga alone, only 66% would be the motion of the group as a whole, so its threshold could be quite different.", "series": "Other records change the material, its ending, the modifier, its coverage, the kicked atoms or the angle.", "method": "Born–Oppenheimer molecular dynamics in plane-wave PAW DFT, with r²SCAN in VASP, a cutoff of 400 eV and no dipole correction. It has a shifted 2×2 mesh, Gaussian smearing of 0.08 eV, whose free energy it follows, and the PAW files As, Cl and Ga_d.", "search": "The kicked atoms are given one common velocity, and the rest start still, at 0 K. Velocity Verlet moves them on VASP's forces, with no thermostat and a time step that keeps each move under about 0.1 Å. As bonds stretch, the electrons are solved again from spin-polarised starts, and a lower state is taken. A trial near the threshold then goes back to about where that state became the lower. The energy that it still gains is added to the outward motion of the kicked atoms and their ligands. A trial ends once the leading atom has turned back, or has come clear, with whatever it carries, by 2.5 Å more than the covalent radii's sum and at least 4 Å, or by 0.8 Å less once it's over the whole slab and pulled by under 0.2 eV/Å. One that does neither in 1.6 ps or 700 steps, or that nears the slab's next image, counts as not leaving. One that is clear counts as leaving if it has energy to spare. That is its kinetic energy along the normal, less the binding that remains and the numerical drift of the total energy, of which a hot molecule, or one with atoms that weren't kicked, is charged only its rise's share. The binding comes from the slab and the fragment calculated apart, each neutral and as it stands. Kicks are tried until one that takes it off and one that doesn't lie within 6%. That assumes that a stronger kick never does less, which can fail where the atom runs into others or can take them with it. Where that seemed likely, a weaker kick was tried too.", "limits": "This is one site and one direction, and counts only the first flight. What leaves is taken to be neutral, and the electrons stay in their lowest state that was found. Their total spin is free to change, which a real flight may be too quick for, and would then cost more. There are no vibrations, which would spread the threshold, and no spin–orbit coupling, which would lower it for a heavy open-shell atom. It isn't the ion energy at which sputtering begins, since an ion passes on only part of its energy, and that has to be turned outwards.", "check_against_measurements": "Three thresholds in r²SCAN were checked against electron-beam damage. A threshold's largest part is the energy to free an atom, which was checked by 24 elements' cohesive energies, without zero-point or spin–orbit terms. In r²SCAN those are a mean of 0.36 eV (6%) off, and the differences between elements 0.51 eV (25%), of which 94% have the right sign. The three thresholds meet the marks that were set beforehand, and those differences miss theirs, of 20%. Neither check has a surface of this sort, so it's unchecked.", "slab": "Ga₃₀As₃₀Cl₂, over 135 Å². The slab was cut from the bulk crystal, with 5 atomic layers and a bare, relaxed back. The lowest 2 are held. The modified layer is the lowest, in r²SCAN+rVV10 in our DFT code, of those that learned potentials proposed after 4,969 trial structures. A plasma leaves a layer that is less ordered, and often thicker. Its lattice is r²SCAN+rVV10's, from our DFT code. Its free atoms were relaxed in r²SCAN in VASP, to a largest force of 0.04 eV/Å.", "threshold_in_r²SCAN": {"eV": 4.89, "between_eV": [4.76, 5.022], "found": "as the middle of those two kicks, to within 2.7%", "the_Ga_leaves_just_above_it_as": "GaCl", "ratio_to_the_frozen_removal_energy": 1.37}, "the_kicked_atoms": {"about": "In r²SCAN, before the kick. Bonds are judged by distance, up to 1.25 times the covalent radii's sum, but none is counted between a compound's cations, and only one for an H on a non-metal. Bader's charges scatter by about 0.1 e between like atoms.", "kicked_mass_Da": 105.2, "depth_of_the_Ga_under_the_highest_atom_Å": 1.79, "bonds_to_the_rest_Å": {"Ga–As": [2.42, 2.46, 2.55]}, "bonds_within_the_group_Å": {"Ga–Cl": [2.18]}, "Bader_charges_e": {"the_kicked_Ga": 0.93, "the_whole_group": 0.32, "mean_of_the_atoms_that_hold_it": {"As": -0.45}}, "the_slab's_gap_on_these_k_points_eV": 1.73}, "frozen_removal_energy": {"about": "The energy to take the kicked atoms far away with every atom frozen, theirs and the slab's, as single points on the r²SCAN structure. The slab and the free atoms are each neutral, and each the lowest that a few starting spins led to. The other methods start from r²SCAN's electronic states, and only rVV10 has long-range dispersion. Nothing relaxes, so it's more than a desorption energy.", "eV": {"r²SCAN": 3.57, "r²SCAN+rVV10": 3.85, "PBEsol": 3.58, "RPBE": 2.54, "HSE06": 3.51}, "the_methods": "agree that it costs energy", "spread_eV": 1.31, "spread_%_of_r²SCAN's": 36.7, "moments_in_r²SCAN_μB": {"free GaCl": 0, "the slab that is left": 0.0}}, "trials_in_r²SCAN": [{"kick_eV": 4.76, "outcome": "the Ga turned back", "after_fs": 242, "steps_calculated": 60, "highest_rise_of_the_group's_centre_Å": 2.74, "drift_of_the_total_energy_%_of_the_kick": -0.9}, {"kick_eV": 5.022, "outcome": "GaCl leaves", "after_fs": 368, "steps_calculated": 89, "highest_rise_of_the_group's_centre_Å": 3.81, "kinetic_energy_along_the_normal_eV": 0.07, "binding_that_remains_eV": 0.07, "spare_eV": 0.04, "gained_by_changes_of_spin_state_eV": 0.01, "drift_of_the_total_energy_%_of_the_kick": -1.3}, {"kick_eV": 5.298, "outcome": "GaCl leaves", "after_fs": 267, "steps_calculated": 67, "highest_rise_of_the_group's_centre_Å": 4.1, "kinetic_energy_along_the_normal_eV": 0.52, "binding_that_remains_eV": 0.05, "spare_eV": 0.54, "gained_by_changes_of_spin_state_eV": 0.01, "drift_of_the_total_energy_%_of_the_kick": -1.3}], "the_slowest_flight_that_left": {"about": "In r²SCAN, after the kick of 5.022 eV. The rise, the kinetic energy and the pull are along the normal, for the centre of mass of the kicked atoms with any ligands that hung on them, less any that have broken away. Their moment is that within the PAW spheres, which hold only part of it.", "columns": ["fs", "rise_Å", "kinetic_energy_eV", "the_cell's_potential_energy_eV", "pull_back_eV_per_Å", "moment_μB"], "rows": [[17.08, 0.51, 4.5, 0.51, 1.77, 0.0], [36.2, 1.02, 3.42, 1.46, 2.22, 0.0], [57.67, 1.51, 2.32, 2.3, 2.19, 0.0], [87.1, 2.04, 1.32, 3.03, 1.73, 0.0], [122.82, 2.51, 0.63, 3.66, 1.31, 0.0], [185.34, 3.0, 0.19, 4.03, 0.44, 0.0], [292.51, 3.51, 0.09, 3.92, 0.13, 0.01]], "hardest_pull_eV_per_Å": 2.37, "at_a_rise_of_Å": 1.19, "as_GaCl_comes_clear": {"angle_from_the_normal_deg": 61, "kinetic_energy_of_its_sideways_motion_eV": 0.23, "kinetic_energy_of_its_rotation_and_vibration_eV": 0.13, "kinetic_energy_of_the_slab_eV": 0.7, "largest_move_of_an_atom_of_the_slab_Å": 0.65}}, "tests_of_the_method": {"The frozen removal energy in r²SCAN on a Γ-centred 3×3 mesh": {"eV": 3.54, "difference_eV": -0.03, "difference_%": -0.8}}, "structure": {"about": "In Å, with atoms counted from 0.", "cell": [[11.98, 0.0, 0.0], [0.0, 11.295, 0.0], [0.0, 0.0, 24.0]], "symbols": ["Ga", "Ga", "Ga", "Ga", "Ga", "Ga", "As", "As", "As", "As", "As", "As", "Ga", "Ga", "Ga", "Ga", "Ga", "Ga", "As", "As", "As", "As", "As", "As", "Ga", "Ga", "Ga", "Ga", "Ga", "Ga", "As", "As", "As", "As", "As", "As", "Ga", "Ga", "Ga", "Ga", "Ga", "Ga", "As", "As", "As", "As", "As", "As", "Ga", "Ga", "Ga", "Ga", "Ga", "Ga", "As", "As", "As", "As", "As", "As", "Cl", "Cl"], "positions": [[7.987, 0.396, 2.671], [7.987, 6.044, 2.671], [0.0, 0.397, 2.671], [0.0, 6.044, 2.671], [3.993, 0.396, 2.671], [3.993, 6.044, 2.671], [9.984, 1.584, 2.0], [9.984, 7.231, 2.0], [1.997, 1.584, 2.0], [1.997, 7.231, 2.0], [5.99, 1.583, 2.001], [5.99, 7.231, 2.0], [9.984, 2.787, 4.159], [9.984, 8.434, 4.158], [1.996, 2.787, 4.159], [1.997, 8.434, 4.158], [5.99, 2.787, 4.159], [5.99, 8.434, 4.159], [0.0, 4.211, 4.239], [0.0, 9.858, 4.238], [3.993, 4.21, 4.238], [3.994, 9.858, 4.238], [7.987, 4.21, 4.238], [7.987, 9.858, 4.238], [0.012, 5.643, 6.216], [0.002, 11.302, 6.22], [3.996, 5.636, 6.237], [3.995, 11.29, 6.225], [7.963, 5.628, 6.248], [7.983, 11.299, 6.224], [2.0, 7.077, 6.239], [2.004, 1.433, 6.228], [5.988, 7.075, 6.228], [5.986, 1.44, 6.236], [9.976, 7.035, 6.173], [9.983, 1.444, 6.246], [2.001, 8.449, 8.303], [2.01, 2.763, 8.312], [5.989, 8.387, 8.316], [6.002, 2.794, 8.32], [9.976, 8.495, 8.118], [9.952, 2.795, 8.346], [4.006, 9.851, 8.222], [3.994, 4.219, 8.253], [7.962, 9.861, 8.225], [7.983, 4.257, 8.262], [0.007, 9.864, 8.219], [0.006, 4.189, 8.206], [3.999, 0.39, 9.796], [4.014, 6.058, 9.83], [7.991, 0.405, 9.806], [7.756, 5.686, 10.253], [-0.01, 0.395, 9.802], [0.199, 5.962, 9.806], [5.984, 1.578, 10.482], [5.958, 7.292, 10.507], [9.99, 1.583, 10.495], [9.955, 6.964, 10.055], [1.996, 1.57, 10.475], [2.038, 7.279, 10.517], [8.003, 4.473, 12.047], [-1.856, 8.464, 11.663]], "held_atoms": [0, 1, 2, 3, 4, 5, 6, 7, 8, 9, 10, 11, 12, 13, 14, 15, 16, 17, 18, 19, 20, 21, 22, 23], "kicked_atoms": [51, 60], "direction_of_the_kick": [0, 0, 1], "moves_of_over_0.2_Å_by_the_end_of_the_trial_at_5.022_eV": {"Ga 38": [-0.18, 0.08, -0.08], "Ga 40": [0.09, -0.09, 0.21], "Ga 49": [-0.28, -0.03, -0.1], "Ga 51": [-0.3, 1.16, 3.79], "As 55": [-0.32, 0.0, -0.14], "As 57": [-0.08, 0.09, 0.3], "Cl 60": [-0.39, 3.62, 3.85], "Cl 61": [0.63, 0.17, 0.05]}}, "run_times": ["r²SCAN relaxation in VASP (62 atoms): 1,305 s on 32 vCPUs (AMD EPYC).", "single point in VASP (r²SCAN), 6 runs (60 to 62 atoms): 131 to 1,875 s each on 32 vCPUs (AMD EPYC).", "single points of a free atom or molecule in VASP, in several spin states (r²SCAN), 3 runs (2 atoms): 45 to 56 s each on 16 vCPUs (AMD EPYC).", "a leg of a r²SCAN trajectory in VASP, 7 runs (62 atoms): 3,483 to 4,853 s each on 32 vCPUs (AMD EPYC, Intel Xeon).", "single points in VASP (r²SCAN, r²SCAN+rVV10, PBEsol, RPBE), 2 runs (60 to 62 atoms): 479 to 784 s each on 32 vCPUs (AMD EPYC, Intel Xeon).", "single points of a free atom or molecule in VASP, in several spin states (r²SCAN, r²SCAN+rVV10, PBEsol, RPBE) (2 atoms): 75 s on 16 vCPUs (AMD EPYC).", "r²SCAN single point in VASP, with Bader's charges by critic2 (62 atoms): 227 s on 32 vCPUs (Intel Xeon).", "single points in VASP (r²SCAN, HSE06), 2 runs (60 to 62 atoms): 2,298 to 7,088 s each on 32 vCPUs (AMD EPYC, Intel Xeon).", "single points of a free atom or molecule in VASP, in several spin states (r²SCAN, HSE06) (2 atoms): 92 s on 16 vCPUs (Intel Xeon)."]}